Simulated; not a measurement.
{"formula": "Co2Zn11", "space_group": "I-43m", "property": "pair of antisites", "of": {"defect": "Co and Zn on each other's sites", "charge": 0}, "method": {"name": "r²SCAN supercell, relaxed in a fixed cell", "program": "dft", "known_error": "It wasn't checked against measurement; in our tests larger cells changed it by up to 0.52 eV, and may change it by more where the two atoms aren't neighbours or leave their sites."}, "notes": ["An element's sites are numbered in the order in which the structure lists them.", "The remaining notes are on the crystal's structure and ground state.", "r²SCAN can give a metal moments that are too large, or that the real one lacks, and can choose the wrong order."], "values": {"energy_to_exchange_two_nearby_atoms_eV": null}, "structure": {"cell": {"a": 8.837}, "sites": [["Co", "8c", 0.1727, 0.1727, 0.1727], ["Zn", "8c", 0.3964, 0.3964, 0.3964], ["Zn", "12e", 0.3552, 0, 0], ["Zn", "24g", 0.1949, 0.1949, 0.4524]], "relaxed_in": "r²SCAN", "starting_structure": "a measured one from the Crystallography Open Database"}, "ground_state": {"method": "r²SCAN", "program": "dft", "energy_above_hull_meV_per_atom": 0, "magnetic_order": "ferromagnetic"}, "notes_on_the_results": {"notes": ["Its energy isn't settled. It changes the moments of atoms over 5.1 Å away by up to 0.4 μB, so the supercell has left the crystal's magnetic state. In a supercell of 104 atoms that repeats every 12.5 Å, the calculation gave 0.43 eV for the exchange of Co–Zn2 (2.69 Å). The cell's net moment changed by −0.11 μB. A lone swap's energy in this crystal may be very different, so nothing here counts as a value. A learned potential (PET-OMat) gave DFT its first guess."]}, "run_times": {"this_property": ["The learned potential PET-OMat, relaxations of a supercell with an antisite pair (104 atoms, 4 defect positions): 45 s on 16 vCPUs (Intel Xeon).", "r²SCAN relaxation in a fixed cell, 5 runs (104 atoms, 16 k-points, spin-polarised): from 4.1 min (4 steps) to 6.3 min (5 steps) on 16 vCPUs (Intel Xeon), summing to 27 min.", "r²SCAN single point, 5 runs (spin-polarised): from 67 s (26 atoms, 500 k-points) to 6.9 min (104 atoms, 16 k-points) on 16 vCPUs (Intel Xeon), summing to 23 min.", "r²SCAN single point (26 atoms, 4×4×4 k-mesh, spin-polarised): 65 s on 4 vCPUs (Intel Xeon).", "r²SCAN single point, 2 runs (104 atoms, 5×5×5 k-mesh, spin-polarised): 17 to 18 min each on 32 vCPUs (Intel Xeon).", "Together these used 32 vCPU-hours.", "Its runs, timed or not, include those on the perfect crystal."]}}